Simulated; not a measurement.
{"material": "amorphous SiO₂/largely crystalline HfO₂ with an oxide layer of 50% B and 50% Dy", "family": "dipole layers between amorphous silica and largely crystalline hafnia", "design": {"dopant": "B", "codopant": "Dy", "share": 50}, "added_cations_1e14_per_cm2": {"B": 3.63, "Dy": 3.63}, "method": "Learned potentials made this structure. NEP89 quenched the two films, and PET-MAD relaxed them, and then, with every mass set to 25 u, melted the middle of the stack at 5000 K, held it at 3200 K for 4.5 ps, cooled it to 1400 K in 9 ps and then to 100 K, and relaxed it. r²SCAN in our DFT code at 500 eV (PAW, Γ point, dipole correction) then relaxed it for up to 12 steps, towards 0.12 eV/Å. Atoms tagged 0 stayed where the potentials put them, and those tagged 2 moved as one body. The undoped stacks' and crystalline oxides' values were calculated beforehand in our DFT code, with the same PAW files. A threshold shift is the vacuum step of a blank, which is the same stack with a layer of HfO₂, less this stack's. The learned potential is poor for open 4f shells, so it melted Y in place of Dy, and only the DFT relaxation tells the two apart. There Dy is trivalent, with its 4f electrons held in the core, so their levels are left out of the gap.", "check_against_measurements": "This method missed its check: for six elements, differences between mean shifts were 0.32 V off, where 0.25 was allowed and predicting no change gives 0.44. That supports a large change's direction, and not its size. The other quantities are unchecked. No measured shift was compared for B. Measured with Dy alone, in other stacks: about −0.25 V from a 1 nm cap, of which an unknown share reached the interface (Van Elshocht et al., Journal of Vacuum Science and Technology B 27, 209, 2009).", "limits": "There is no silicon channel, gate metal or fixed charge, and the layer was put at the interface by hand. The potentials have no explicit long-range electrostatics. PET-MAD's energies favour large dipoles more than r²SCAN's do, so it probably exaggerates differences between layers. The slab's free faces can set its gap. The melt's height is fixed by an assumed volume for each oxide, which the added thickness mostly repeats.", "note": "This is one small glass. Its step scatters from glass to glass by 0.6 to 1.2 V, depending on the layer, so only the mean of many is a prediction. A state's shares are as our DFT code divides it among the atoms, and another division would give other shares.", "caution": "Some of these results are doubtful; see the notes after them.", "zero_of_the_shifts": "The blank only adds HfO₂ to HfO₂, which should shift nothing, yet its vacuum step lies 0.26 ± 0.05 V from that of the stack with no layer, for an unknown cause. So the zero of these shifts is unsure by about that much, and those from the blank were mostly more negative than the measured ones.", "threshold_shift_of_all_cells_V": {"mean": -0.361, "standard_error": 0.077, "cells": 128, "mean_from_the_stack_with_no_layer": -0.097}, "r2SCAN": {"vacuum_step_hafnia_less_silica_eV": -1.902, "slab_gap_eV": 4.333, "highest_filled_state_shares": {"O": 0.94, "Si": 0.01, "Hf": 0.02, "B": 0.01, "Dy": 0.02}, "lowest_empty_state_shares": {"O": 0.4, "Si": 0.0, "Hf": 0.6, "B": 0.0, "Dy": 0.0}, "threshold_shift_V": 0.212, "largest_force_left_eV_per_angstrom": 0.271, "dopants": {"B": {"effective_coordination_number": 2.98, "oxygen_bond_angstrom": 1.366, "share_of_its_oxygens_on_Si": 0.33, "share_of_its_oxygens_on_Hf": 0.5}, "Dy": {"effective_coordination_number": 4.49, "oxygen_bond_angstrom": 2.232, "share_of_its_oxygens_on_Si": 0.52, "share_of_its_oxygens_on_Hf": 0.48}}, "Si_O_Si_bridges": 42, "oxygens_on_one_Si": 12, "O_O_bonds": 0}, "structure_from_the_learned_potentials": {"cell_angstrom": [10.5, 10.5, 29.0], "elements": "O O O O O O O O O Si O O Si Si O Si Si Si O O O O O O O Si O O O O O Si O O O O O O O O O O Si Si Si O Si O O O Si O O O Si Si O O Si Si Si O Si O Si Si O O Si O Si Si O Hf O O O O O O O Hf Hf O O O Hf Hf O Hf O O O Hf Hf O Hf O O O Hf O O O O O O Hf O O O O Hf O O Hf O Hf Hf O O O O Hf O Hf O O O O O Hf O Hf Hf O Hf Hf O Hf O Hf O O O B O O O O Dy Dy O O Dy Dy O O B O B B O O", "tags": "10010001001010111010110111011000110111100011001000000010111011111011000022212112122111212112221111111212121121222111112212211211122222122122212211111111111111111111", "positions_angstrom": [[2.46, 2.135, 10.358], [7.977, 2.748, 6.893], [0.426, 9.484, 7.475], [0.227, 8.754, 11.844], [2.584, 2.646, 5.765], [4.185, 0.449, 6.226], [9.515, 9.741, 5.288], [1.568, 5.857, 9.872], [2.039, 4.202, 7.792], [7.746, 1.691, 8.088], [9.445, 0.764, 11.432], [6.371, 1.012, 7.632], [2.278, 0.798, 9.469], [0.568, 9.525, 5.849], [5.933, 7.591, 12.297], [5.213, 4.776, 9.598], [0.576, 4.602, 14.472], [9.56, 9.828, 8.263], [5.88, 9.885, 10.747], [1.297, 8.131, 5.351], [8.684, 6.112, 10.124], [3.471, 10.278, 9.745], [8.597, 4.931, 5.651], [7.094, 1.224, 12.244], [7.635, 2.005, 9.7], [3.058, 2.805, 13.917], [0.085, 3.268, 6.263], [7.456, 5.441, 12.948], [5.325, 5.55, 10.992], [8.351, 9.051, 7.508], [9.152, 0.88, 8.093], [5.559, 10.349, 6.884], [3.442, 3.386, 12.448], [10.073, 4.957, 13.178], [2.138, 6.81, 7.527], [0.934, 0.123, 9.985], [9.419, 9.208, 9.743], [8.013, 7.869, 13.663], [1.547, 3.364, 14.122], [9.245, 4.48, 8.235], [2.243, 1.184, 7.918], [7.773, 6.522, 7.602], [8.538, 4.288, 12.97], [4.667, 6.926, 11.536], [9.147, 3.828, 6.727], [1.614, 5.299, 5.469], [3.816, 2.566, 11.105], [8.038, 7.598, 5.266], [1.598, 0.23, 5.516], [6.657, 4.666, 8.862], [1.607, 3.85, 6.273], [4.051, 5.562, 8.785], [10.165, 6.702, 6.631], [6.602, 9.758, 5.745], [5.742, 0.315, 12.079], [1.216, 6.734, 6.192], [3.16, 1.253, 14.298], [3.491, 6.631, 12.587], [4.752, 9.319, 9.685], [2.69, 1.112, 6.348], [6.785, 6.87, 13.466], [1.377, 5.835, 15.116], [8.22, 1.805, 11.199], [4.3, 7.885, 10.269], [10.289, 9.959, 10.916], [8.066, 5.465, 8.783], [4.756, 3.273, 10.009], [8.606, 3.311, 11.696], [8.619, 6.443, 6.23], [5.19, 9.317, 8.116], [2.451, 5.576, 8.54], [8.099, 9.102, 5.896], [5.571, 3.963, 21.917], [4.101, 7.464, 23.304], [2.806, 2.217, 23.679], [1.625, 5.749, 20.094], [5.248, 9.214, 23.73], [4.127, 5.498, 19.514], [6.907, 5.753, 20.045], [8.101, 3.965, 21.727], [6.642, 3.936, 18.306], [6.688, 5.714, 22.208], [1.437, 2.217, 22.204], [1.736, 2.232, 20.173], [3.981, 2.51, 18.985], [9.921, 7.233, 17.575], [1.438, 9.216, 22.202], [8.442, 7.584, 19.518], [10.499, 2.214, 23.731], [2.86, 0.606, 19.554], [3.993, 3.765, 14.891], [2.806, 9.218, 23.677], [2.805, 5.72, 23.678], [4.101, 0.464, 23.307], [8.207, 4.009, 19.601], [4.567, 7.742, 18.417], [2.763, 3.95, 19.603], [2.886, 8.27, 15.15], [8.764, 2.022, 16.146], [10.088, 3.87, 15.571], [5.909, 9.214, 18.123], [2.851, 7.466, 21.72], [2.206, 9.212, 19.936], [5.246, 5.713, 23.73], [8.518, 9.679, 15.07], [8.056, 5.716, 23.683], [6.883, 2.147, 20.102], [5.798, 2.024, 18.366], [0.321, 3.966, 21.918], [6.931, 9.187, 20.009], [0.322, 7.466, 21.917], [10.5, 9.215, 23.73], [9.352, 7.465, 23.31], [1.362, 0.783, 18.128], [9.336, 2.123, 19.396], [5.721, 5.828, 18.342], [0.844, 9.757, 16.414], [0.891, 7.803, 16.131], [4.1, 3.963, 23.308], [8.101, 0.465, 21.725], [9.473, 9.29, 19.528], [8.057, 2.217, 23.684], [8.103, 7.464, 21.725], [3.891, 9.992, 15.058], [1.538, 4.043, 18.025], [6.688, 2.216, 22.21], [1.94, 6.975, 17.819], [7.202, 0.483, 17.93], [4.788, 4.875, 16.734], [2.851, 0.466, 21.721], [5.573, 0.466, 21.918], [9.354, 0.464, 23.308], [0.322, 0.465, 21.914], [1.436, 5.717, 22.204], [2.926, 7.346, 19.502], [5.248, 2.214, 23.734], [6.689, 9.215, 22.207], [8.368, 0.395, 19.674], [5.575, 7.464, 21.916], [9.351, 3.965, 23.311], [8.057, 9.218, 23.682], [0.289, 5.691, 18.448], [2.848, 3.966, 21.723], [10.498, 5.716, 23.732], [5.82, 6.594, 14.711], [8.867, 8.493, 14.524], [5.557, 9.802, 16.194], [10.044, 7.866, 14.755], [3.091, 10.486, 16.852], [5.433, 2.507, 16.358], [3.714, 6.232, 14.658], [0.005, 2.48, 17.604], [7.066, 7.439, 17.998], [9.443, 5.855, 19.941], [7.126, 0.628, 15.254], [0.005, 6.702, 11.027], [4.523, 1.28, 11.731], [9.38, 4.299, 18.01], [8.984, 3.057, 15.33], [5.49, 10.277, 13.606], [1.754, 10.472, 17.079], [4.789, 3.688, 16.047], [4.78, 0.162, 19.007], [8.198, 3.278, 14.236]]}, "structure_after_r2SCAN": {"cell_angstrom": [10.5, 10.5, 29.0], "elements": "O O O O O O O O O Si O O Si Si O Si Si Si O O O O O O O Si O O O O O Si O O O O O O O O O O Si Si Si O Si O O O Si O O O Si Si O O Si Si Si O Si O Si Si O O Si O Si Si O Hf O O O O O O O Hf Hf O O O Hf Hf O Hf O O O Hf Hf O Hf O O O Hf O O O O O O Hf O O O O Hf O O Hf O Hf Hf O O O O Hf O Hf O O O O O Hf O Hf Hf O Hf Hf O Hf O Hf O O O B O O O O Dy Dy O O Dy Dy O O B O B B O O", "tags": "10010001001010111010110111011000110111100011001000000010111011111011000022212112122111212112221111111212121121222111112212211211122222122122212211111111111111111111", "positions_angstrom": [[2.468, 2.223, 10.36], [7.977, 2.748, 6.893], [0.426, 9.484, 7.475], [0.34, 8.89, 11.842], [2.584, 2.646, 5.765], [4.185, 0.449, 6.226], [9.515, 9.741, 5.288], [1.579, 5.895, 9.869], [2.039, 4.202, 7.792], [7.746, 1.691, 8.088], [9.415, 0.818, 11.391], [6.371, 1.012, 7.632], [2.3, 0.875, 9.478], [0.568, 9.525, 5.849], [6.314, 7.709, 12.087], [5.23, 4.821, 9.599], [0.812, 5.046, 14.317], [9.56, 9.828, 8.263], [5.944, 10.102, 10.68], [1.297, 8.131, 5.351], [8.685, 6.134, 10.112], [3.495, 10.356, 9.778], [8.597, 4.931, 5.651], [7.115, 1.5, 12.228], [7.628, 2.07, 9.674], [3.314, 3.213, 13.959], [0.085, 3.268, 6.263], [7.674, 5.562, 12.888], [5.402, 5.618, 10.973], [8.351, 9.051, 7.508], [9.152, 0.88, 8.093], [5.559, 10.349, 6.884], [3.488, 3.594, 12.398], [10.341, 5.183, 12.929], [2.138, 6.81, 7.527], [0.928, 0.245, 9.963], [9.495, 9.201, 9.753], [8.555, 7.897, 13.359], [1.812, 3.759, 14.283], [9.245, 4.48, 8.235], [2.243, 1.184, 7.918], [7.773, 6.522, 7.602], [8.803, 4.465, 12.761], [4.929, 7.053, 11.539], [9.147, 3.828, 6.727], [1.614, 5.299, 5.469], [3.812, 2.68, 11.106], [8.038, 7.598, 5.266], [1.598, 0.23, 5.516], [6.657, 4.666, 8.862], [1.607, 3.85, 6.273], [4.051, 5.562, 8.785], [10.165, 6.702, 6.631], [6.602, 9.758, 5.745], [5.794, 0.512, 12.014], [1.216, 6.734, 6.192], [3.478, 1.705, 14.485], [3.87, 6.847, 12.714], [4.8, 9.428, 9.688], [2.69, 1.112, 6.348], [7.163, 7.09, 13.309], [1.585, 6.31, 14.925], [8.285, 1.944, 11.138], [4.43, 7.997, 10.314], [10.33, 10.049, 10.906], [8.066, 5.465, 8.783], [4.784, 3.32, 10.012], [8.802, 3.444, 11.519], [8.619, 6.443, 6.23], [5.19, 9.317, 8.116], [2.451, 5.576, 8.54], [8.099, 9.102, 5.896], [6.228, 4.49, 21.666], [4.758, 7.99, 23.054], [3.463, 2.743, 23.428], [2.243, 6.255, 19.84], [5.905, 9.74, 23.479], [4.728, 6.018, 19.256], [7.516, 6.279, 19.785], [8.758, 4.491, 21.476], [7.24, 4.451, 18.043], [7.345, 6.24, 21.957], [2.094, 2.743, 21.954], [2.401, 2.75, 19.931], [4.546, 3.016, 18.588], [10.431, 7.766, 17.458], [2.095, 9.742, 21.951], [9.067, 8.095, 19.255], [11.156, 2.74, 23.48], [3.444, 1.094, 19.236], [4.359, 4.21, 14.768], [3.464, 9.745, 23.426], [3.462, 6.246, 23.427], [4.758, 0.99, 23.056], [8.797, 4.517, 19.361], [5.141, 8.258, 18.156], [3.378, 4.442, 19.325], [3.276, 8.702, 15.093], [9.251, 2.347, 15.958], [10.214, 4.421, 15.366], [6.499, 9.745, 17.946], [3.508, 7.992, 21.469], [2.779, 9.715, 19.714], [5.903, 6.239, 23.479], [8.643, 10.081, 14.354], [8.712, 6.243, 23.433], [7.488, 2.694, 19.853], [6.409, 2.523, 18.122], [0.978, 4.492, 21.667], [7.568, 9.705, 19.782], [0.979, 7.992, 21.666], [11.156, 9.742, 23.479], [10.009, 7.991, 23.059], [1.732, 1.303, 17.984], [9.93, 2.659, 19.124], [6.324, 6.342, 18.102], [1.307, 10.31, 16.189], [1.272, 8.33, 15.92], [4.757, 4.489, 23.057], [8.758, 0.992, 21.474], [10.094, 9.811, 19.292], [8.714, 2.744, 23.434], [8.76, 7.99, 21.475], [4.247, 10.427, 15.097], [2.106, 4.548, 17.773], [7.346, 2.742, 21.959], [2.473, 7.483, 17.552], [7.786, 0.968, 17.732], [5.281, 5.324, 16.547], [3.508, 0.992, 21.47], [6.23, 0.992, 21.667], [10.011, 0.99, 23.058], [0.979, 0.992, 21.663], [2.093, 6.243, 21.953], [3.502, 7.866, 19.224], [5.905, 2.741, 23.484], [7.346, 9.741, 21.956], [8.998, 0.908, 19.424], [6.232, 7.991, 21.666], [10.008, 4.491, 23.06], [8.714, 9.744, 23.432], [0.877, 6.19, 18.247], [3.506, 4.492, 21.472], [11.155, 6.242, 23.481], [6.243, 7.044, 14.616], [9.194, 8.869, 14.113], [6.001, 10.434, 16.075], [10.393, 8.509, 14.632], [3.517, 10.769, 17.056], [5.994, 3.0, 16.086], [4.123, 6.659, 14.776], [0.528, 3.019, 17.287], [7.644, 7.971, 17.761], [10.055, 6.355, 19.746], [7.479, 1.151, 14.842], [0.009, 6.892, 10.895], [4.501, 1.407, 11.781], [9.959, 4.835, 17.789], [9.318, 3.391, 15.139], [5.614, 10.439, 13.521], [2.143, 10.917, 17.032], [5.27, 4.143, 15.853], [5.415, 0.697, 18.874], [8.539, 3.402, 14.013]]}, "notes_on_the_results": {"known_limit": "Where our DFT code holds a lanthanide's 4f shell in the core, it uses pslibrary's PAW files with an added f projector. That projector was set by agreement with VASP, so a repeat in VASP isn't wholly independent. "}, "run_times": ["melt and quench of 2 cells with the learned potential PET-MAD, 64 runs (164 atoms): 2,063 to 5,415 s each on 4 vCPUs (AMD EPYC, Intel Xeon).", "r²SCAN relaxation in our DFT code, 128 runs (164 atoms): 121 to 945 s each on 16 vCPUs (AMD EPYC, Intel Xeon).", "HSE06 single point in our DFT code, 4 runs (164 atoms): 488 to 1,310 s each on 16 vCPUs (AMD EPYC, Intel Xeon)."]}